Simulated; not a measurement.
{"formula": "Ba2BiOsO6", "space_group": "R-3", "property": "refractive index and optical absorption", "method": {"name": "r²SCAN by independent particles, moved to HSE06's gap, without excitons, local fields, phonons or spin–orbit coupling", "program": "dft", "known_error": "We have no test on magnets, and in our tests on 54 other crystals with direct gaps over 1.2 eV, it missed the refractive index measured below the gap by 3% on average."}, "notes": ["In a magnet one shift for all transitions is crude, and those within an ion's own shell, which colour many such crystals, are missing. With Bi, spin–orbit coupling could lower the edge by anything from almost nothing to about 1.2 eV, and no value from this spectrum is corrected for that. If p, d or f levels of Bi and Os form a band edge, spin–orbit coupling mixes them, which can brighten a weak or forbidden transition, though not one that parity forbids.", "Spin–orbit coupling, which is left out, may change the gap and this spectrum.", "The onsets share the error of HSE06's gap. In our one test on a magnet of a 4d or 5d metal HSE06's gap was about 2 eV wider than the measured one, and in 44 magnetic insulators of 3d metals it missed by 0.7 eV on average.", "The remaining notes are on the crystal's structure and ground state.", "With spin–orbit coupling a gap in r²SCAN is usually too narrow, so it needn't be nearer the real one than the gap without.", "The magnetic orders were compared without spin–orbit coupling, which is strong on Os, and can change which is lowest.", "r²SCAN can choose the wrong magnetic order, or give one to a crystal that really has none."], "caution": "Some of these results are doubtful; see the notes after them.", "structure": {"cell": {"a": 6.042, "c": 14.605}, "sites": [["Ba", "6c", 0, 0, 0.2511], ["Bi", "3a", 0, 0, 0], ["Os", "3b", 0, 0, 0.5], ["O", "18f", 0.0287, 0.4715, 0.2443]], "relaxed_in": "r²SCAN", "starting_structure": "a calculated one, made by putting other elements into a structure from the Materials Project or the Crystallography Open Database and relaxing it with the learned potential PET-OMat"}, "values": {"refractive_index_at_long_wavelengths": 2.41, "electronic_permittivity": 5.8, "refractive_index_at_589_nm": 2.6, "refractive_index_at_589_nm_by_polarisation": {"across c": 2.6, "along c": 2.59}, "birefringence_at_long_wavelengths": 0.031, "birefringence_at_589_nm": 0.065, "abbe_number": null, "onset_of_direct_absorption_at_1_per_μm_eV": 2.48, "onset_above_band_gap_eV": 0.18, "onset_of_direct_absorption_at_10_per_μm_eV": 2.74, "direct_absorption_at_589_nm_per_μm": 0, "efficiency_of_an_ideal_solar_cell_0.5_μm_thick_by_direct_absorption_percent": 12.3}, "ground_state": {"method": "r²SCAN", "program": "dft", "energy_above_hull_meV_per_atom": 0, "magnetic_order": "antiferromagnetic"}, "notes_on_the_results": {"notes": ["Every transition is moved up by 0.96 eV, which makes the least direct gap 2.38 eV, as in HSE06. The band gap in HSE06 is 2.30 eV, and without phonons nothing is absorbed between the two.", "The transition across r²SCAN's least direct gap is weak: its Kane energy 2|p|²/m is 0.03 eV, as a mean over polarisations (0.04 across c and 0.00 along c). That is summed over the 2 transitions within about 0.03 eV of the lowest. No transition at that point up to 3.0 eV higher has a mean Kane energy of 1 eV.", "The polarisations' onsets lie close together: their spread, from where one reaches 1 per μm to where all do, is 0.03 eV.", "Up to 9 eV, the mean ε₂, smoothed by 0.1 eV, has peaks of 3.2 at 2.8 eV, 10 at 4.9 eV and 5.2 at 7.8 eV.", "The mean index rises by 0.3432 from 656 to 486 nm, for an Abbe number of 4.7, which doesn't count, since the crystal absorbs at or near those wavelengths.", "Sunlight (AM1.5G) offers 9.0 mA/cm² above the band gap of 2.30 eV, of which a film 500 nm thick on a mirror, with no reflection at its front, absorbs 6.7 by direct transitions. With only the radiative loss of a perfect absorber with that gap, a film's efficiency would be 12.3%.", "The order of its spins splits polarisations that the given structure makes alike, so the spread of the onsets is unsure, and the birefringence may owe something to that order.", "The remaining notes are on the crystal's structure and ground state.", "Without a U, the gap in r²SCAN of a compound with moments on an open d shell can be several times too narrow."]}, "run_times": {"this_property": ["HSE06 single point with band energies (20 atoms, 24 k-points, bands at 5 k-points, spin-polarised): 70 s on 16 vCPUs (Intel Xeon).", "r²SCAN single point with independent-particle optics (20 atoms, 120 k-points, 60-point k-mesh for the optics, 181 bands, k·p interpolation between the k-points, spin-polarised): 2.5 min on 16 vCPUs (Intel Xeon).", "r²SCAN single point with independent-particle optics (20 atoms, 120 k-points, 1 k-point for the optics, 57 empty bands, spin-polarised): 96 s on 16 vCPUs (Intel Xeon).", "Together these used 84 vCPU-minutes."]}}